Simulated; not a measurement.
{"formula": "Sr2Pd3AuSb4", "space_group": "P-4m2", "property": "electric field gradients and quadrupole couplings", "method": {"name": "r²SCAN", "program": "our DFT code", "known_error": "These runs use's own PAW data, which differ from the ground state's."}, "notes": ["The gradients are for atoms at rest. Vzz is the tensor's principal value of largest size. A coupling is the size of eQVzz/h, for the isotope's tabulated quadrupole moment Q (Stone, IAEA, INDC(NDS)-0833, 2021). A site's number counts its element's sites in the structure's order.", "Spin–orbit coupling is left out, which can move the gradients at and beside Au and Sb. In our tests it moved some heavy elements' by next to nothing, and Bi's in Bi₂Se₃ by over half."], "caution": "Some of these results are doubtful; see the notes after them.", "structure": {"cell": {"a": 4.698, "c": 10.849}, "sites": [["Sr", "2g", 0, 0.5, 0.2432], ["Pd", "1a", 0, 0, 0], ["Pd", "2g", 0, 0.5, 0.6239], ["Au", "1b", 0.5, 0.5, 0], ["Sb", "1c", 0.5, 0.5, 0.5], ["Sb", "1d", 0, 0, 0.5], ["Sb", "2g", 0, 0.5, 0.8665]], "relaxed_in": "r²SCAN", "starting_structure": "a calculated one from the Alexandria database"}, "values": {"sites": {"Sr": {"Vzz_1e21_V_per_m2": 1.01, "asymmetry": 0.69, "isotope": "87Sr", "quadrupole_coupling_size_MHz": 7.44, "highest_NQR_line_MHz": 1.19}, "Pd1": {"Vzz_1e21_V_per_m2": -1.05, "asymmetry": 0.0, "isotope": "105Pd", "quadrupole_coupling_size_MHz": 16.8, "highest_NQR_line_MHz": 5.03}, "Pd2": {"Vzz_1e21_V_per_m2": -2.23, "asymmetry": 0.29, "isotope": "105Pd", "quadrupole_coupling_size_MHz": 35.6, "highest_NQR_line_MHz": 10.5}, "Au": {"Vzz_1e21_V_per_m2": -3.45, "asymmetry": 0.0, "Vzz_axis": "along c", "isotope": "197Au", "quadrupole_coupling_size_MHz": 45.7, "highest_NQR_line_MHz": 22.8}, "Sb1": {"Vzz_1e21_V_per_m2": -20.0, "asymmetry": 0.0, "isotope": "121Sb", "quadrupole_coupling_size_MHz": 263, "highest_NQR_line_MHz": 78.8}, "Sb2": {"Vzz_1e21_V_per_m2": -20.3, "asymmetry": 0.0, "isotope": "121Sb", "quadrupole_coupling_size_MHz": 266, "highest_NQR_line_MHz": 79.9}, "Sb3": {"Vzz_1e21_V_per_m2": 6.07, "asymmetry": 0.82, "isotope": "121Sb", "quadrupole_coupling_size_MHz": 79.7, "highest_NQR_line_MHz": 21.7}}}, "ground_state": {"method": "r²SCAN", "program": "our DFT code", "energy_above_hull_meV_per_atom": 31, "magnetic_order": "none"}, "notes_on_the_results": {"notes": ["By Löwdin's projections in our DFT code, Au's d orbitals hold 9.67 electrons, and dxy + dx²−y² − (dxz + dyz)/2 − dz² is +0.01, with z along the axis of Vzz. These counts move charge from anions to cations, so they compare only between sites with like neighbours, and to about 0.03 electron. A positive imbalance makes Vzz more positive, but uneven p orbitals, which aren't counted, often outweigh it.", "The gradient at Pd1 and Pd2 is what is left of large parts that cancel. In our repeats of gradients over 0.3 × 10²¹ V/m² that passed our other checks, our DFT code's and VASP's sizes differed by over a quarter at 3 of 36 sites of Pd.", "The gradient at Au is less sure than the known error says. Those of linear gold(I) were 11 to 38% too small, and those of square-planar gold(III) up to 1.9 mm/s off, most of all where the measured one is near zero.", "At Sr, Pd1, Pd2, Sb1, Sb2 and Sb3, a coarser mesh of k-points may change the gradient by up to a quarter, or by 0.04 × 10²¹ V/m² where it is small.", "Where the asymmetry is near 1, Vzz's sign and axis say little."]}, "run_times": {"this_property": ["Our DFT code, r²SCAN single point with electric field gradients (10 atoms, 1,620 k-points): 4.9 min on 4 vCPUs (Intel Xeon).", "Our DFT code, r²SCAN single point with electric field gradients on a coarser k-mesh as a check (10 atoms, 768 k-points): 43 s on 4 vCPUs (Intel Xeon).", "Our DFT code, r²SCAN single point (10 atoms, 384 k-points): 62 s on 4 vCPUs (AMD EPYC).", "Together these used 27 vCPU-minutes."]}}